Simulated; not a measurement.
{"formula": "CaAgSi2", "space_group": "Cmcm", "property": "Bader charges", "method": {"name": "r²SCAN, with Bader's analysis of the density", "program": "our DFT code", "known_error": "In our tests on over 100 crystals, our DFT code's and VASP's mean charges of an element differed by 0.01 e in the median, and by about 0.3 e at most, in perchlorates, where our DFT code's match a calculation with all the electrons."}, "notes": ["Sites are numbered by element in the order of the structure's list, and are given only where an element's atoms differ by 0.05 e or more.", "A Bader charge is not an oxidation state: in a salt it's usually smaller, and in an alloy it also counts how the atoms share the space.", "Our own script averages the atoms' charges, and gives any maximum of the density on a bond between two like atoms of a non-metal or metalloid to those atoms.", "Electrons between the atoms, as in an electride, count as an atom's unless the density has a maximum there."], "structure": {"cell": {"a": 4.266, "b": 17.303, "c": 4.255}, "sites": [["Ca", "4c", 0, 0.1014, 0.25], ["Ag", "4c", 0, 0.7487, 0.25], ["Si", "4c", 0, 0.3347, 0.25], ["Si", "4c", 0, 0.4682, 0.25]], "relaxed_in": "r²SCAN", "starting_structure": "a calculated one, made by putting other elements into a structure from the Materials Project or the Crystallography Open Database and relaxing it with the learned potential PET-OMat"}, "values": {"mean_charges_e": {"Ca": 1.4, "Ag": -0.36, "Si": -0.52}, "charges_of_unlike_sites_e": {"Si1": -0.27, "Si2": -0.76}, "mean_basin_volumes_Å3": {"Ca": 13.9, "Ag": 20.1, "Si": 22.2}}, "ground_state": {"method": "r²SCAN", "program": "our DFT code", "energy_above_hull_meV_per_atom": 42, "magnetic_order": "none"}, "run_times": {"this_property": ["Our DFT code, r²SCAN single point with Bader charges (8 atoms, 512 k-points): 22 s on 4 vCPUs (AMD EPYC)."]}}